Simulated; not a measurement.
{"material": "amorphous Nb₅₀Hf₂₅La₂₅ oxide", "nominal_atomic_percent": {"Hf": 8.0, "La": 8.0, "Nb": 16.0, "O": 68.0}, "how_its_cells_were_made": "The learned potential PET-MAD-S 1.6 cooled 6 melts of about 100 atoms (starting temperature 4300 to 4500 K) at 94 to 99 K/ps, with its pressure corrected to DFT's, to 45% of their starting temperature, and then to 300 K in a few ps. VASP, in r²SCAN+rVV10 without spin, then relaxed each glass's atoms and volume at 0 K. Springs kept the hot anions from pairing. So fast a quench leaves more disorder than a real glass has, and the composition may really crystallise or unmix.", "cell": "Number 1 of 6. One cell's values scatter about the glass's.", "atoms_in_the_cell": {"Hf": 8, "La": 8, "Nb": 16, "O": 68}, "structure": {"method": "A learned potential's quench, last relaxed in r²SCAN+rVV10 by our DFT code.", "cubic_cell_side_angstrom": 11.196, "positions_angstrom": {"Hf": [[4.21, 4.44, 8.96], [7.3, 3.06, 8.71], [5.9, 0.3, 3.99], [9.35, 6.0, 1.79], [1.2, 8.89, 7.69], [1.48, 10.74, 10.85], [1.97, 2.81, 10.97], [9.22, 1.79, 5.49]], "La": [[10.31, 0.74, 8.66], [3.92, 8.06, 2.09], [3.95, 0.8, 8.55], [9.28, 5.22, 6.2], [3.61, 3.99, 3.12], [5.77, 3.21, 5.88], [0.0, 2.62, 2.49], [6.17, 6.98, 7.75]], "Nb": [[0.22, 10.05, 4.21], [6.49, 9.77, 10.48], [9.9, 4.15, 10.15], [7.04, 10.71, 7.35], [6.36, 4.91, 0.17], [9.74, 9.7, 0.72], [1.3, 1.41, 5.54], [0.8, 7.18, 10.96], [6.67, 5.92, 3.73], [3.39, 6.45, 5.93], [5.47, 2.0, 0.57], [8.92, 8.49, 8.74], [7.97, 2.59, 2.62], [3.01, 0.2, 2.35], [0.75, 6.97, 4.14], [8.47, 8.63, 3.6]], "O": [[3.8, 6.05, 7.76], [10.55, 5.82, 0.01], [6.27, 4.62, 7.91], [11.12, 3.03, 11.05], [6.45, 1.42, 7.95], [1.07, 7.41, 9.15], [9.4, 3.27, 4.15], [10.44, 4.53, 8.53], [4.05, 4.77, 5.35], [1.91, 3.64, 1.61], [6.57, 4.04, 3.49], [10.26, 8.45, 4.63], [6.74, 7.96, 3.65], [2.51, 6.37, 3.95], [7.16, 3.06, 0.82], [8.32, 3.14, 6.81], [1.51, 8.85, 3.56], [9.18, 1.4, 2.09], [5.96, 0.51, 10.75], [6.87, 5.76, 5.59], [4.69, 1.76, 4.45], [10.35, 10.08, 2.51], [7.85, 10.29, 3.81], [8.7, 6.26, 3.74], [4.72, 7.61, 5.79], [1.44, 1.19, 9.66], [4.44, 10.3, 3.09], [7.63, 8.89, 7.09], [1.49, 0.95, 1.19], [10.63, 11.0, 10.84], [8.83, 6.83, 7.91], [4.12, 2.96, 7.72], [10.54, 9.39, 8.13], [9.28, 4.04, 1.77], [2.19, 9.97, 9.0], [8.23, 10.42, 9.1], [2.63, 0.94, 6.63], [5.36, 5.89, 10.15], [5.75, 3.25, 10.04], [10.73, 0.76, 4.41], [2.49, 4.33, 9.88], [9.71, 8.29, 10.51], [1.84, 0.2, 3.86], [7.99, 4.75, 10.17], [0.02, 6.52, 2.5], [8.95, 8.09, 1.84], [1.65, 2.85, 4.45], [5.62, 10.05, 8.68], [6.42, 1.25, 2.19], [7.45, 1.66, 4.47], [0.62, 8.93, 0.47], [4.89, 4.03, 1.04], [2.39, 6.88, 0.55], [1.76, 7.58, 6.22], [3.76, 1.86, 10.68], [0.09, 5.68, 5.23], [7.26, 5.95, 1.49], [7.98, 10.17, 0.54], [8.71, 0.28, 6.75], [9.0, 2.42, 9.56], [3.99, 1.7, 1.95], [5.37, 8.92, 0.39], [4.95, 6.16, 2.97], [11.03, 1.98, 6.65], [2.97, 10.12, 0.95], [7.19, 8.11, 9.69], [0.75, 10.25, 6.05], [5.89, 10.81, 5.91]]}}, "density": {"method": "The volume that VASP's r²SCAN+rVV10 gave after the learned potential's quench.", "known_error": "It was 4% from the measured density (root mean square) in 45 oxide glasses and dense films.", "g_per_cm3": 6.05}, "thermal_conductivity": {"method": "Calculated by the harmonic theory of Allen and Feldman, in r²SCAN+rVV10 without spin, by our plane-wave PAW DFT code. That relaxed the cell's atoms again at its volume, to 0.003 eV/Å, and found its force constants by perturbation theory, at 500 eV and Γ. They were interpolated to 4×4×4 wavevectors, with the long-ranged forces of the Born charges. A mode's diffusivity sums its couplings to the others by the heat flux, and we gave that sum's delta function a Gaussian's standard deviation of 1 meV, which is four spacings of the lower half of the modes. The modes have Bose–Einstein statistics, and the structure is frozen at every temperature. Anharmonicity, the long free paths of sound waves, any electrons' heat and a film's interfaces are left out.", "known_error": "It usually reads low, and it failed its check on films. For about 55 bulk oxide glasses at room temperature, it gave a median 0.8 of the measured value, and 0.65 to 1.1 for eight in ten. About a quarter of those were measured as diffusivities, which we multiplied by our own heat capacities. For 19 oxide and nitride films the median was 0.8 too, but that range was 0.5 to 1.6, and it predicted the changes between one laboratory's films no better than assuming none. In–Zn and In–Ga–Zn oxides read 0.45 to 0.75, and no oxide of Hf or Zr could be checked. Other temperatures are nearly unchecked, and the cold values can be much lower still, as Si₃N₄'s was at 100 K.", "at_300_k_w_per_m_k": 0.683, "along_x_y_and_z_at_300_k_w_per_m_k": [0.732, 0.589, 0.729], "by_temperature_w_per_m_k": {"100 K": 0.354, "150 K": 0.476, "200 K": 0.567, "250 K": 0.634, "300 K": 0.683, "400 K": 0.747, "500 K": 0.783, "600 K": 0.806}}, "dielectric_response": {"method": "Perturbation theory in r²SCAN+rVV10 by our DFT code, on a shifted 2×2×2 mesh, with the ions' part from the harmonic modes at Γ. One soft mode can dominate that part in a cell.", "known_error": "These weren't themselves checked against measurements. In 356 oxide cells both constants were a median 2% above those of a method in VASP, whose static constant erred by about 25% against measured oxides. That one was 1.6 to 1.8 times too high for five of nine films with much La or Zr, and only 0.4 to 0.6 of the four highest measured constants, those of Nb₂O₅, SrTa₂O₆, LaLuO₃ and a bismuth borate.", "electronic_dielectric_constant": 4.38, "static_dielectric_constant": 23.5, "mean_born_charges_e": {"Hf": 5.1, "La": 4.51, "Nb": 5.63, "O": -2.46}}, "run_times": ["r²SCAN+rVV10 relaxation, perturbation theory with a field and Allen–Feldman sums in our DFT code (100 atoms): 835 s on 16 vCPUs (AMD EPYC)."]}